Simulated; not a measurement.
{"material": "amorphous SiO₂/largely crystalline HfO₂ with an oxide layer of 50% Tc and 50% Yb", "family": "dipole layers between amorphous silica and largely crystalline hafnia", "design": {"dopant": "Tc", "codopant": "Yb", "share": 50}, "added_cations_1e14_per_cm2": {"Tc": 3.63, "Yb": 3.63}, "method": "Learned potentials made this structure. NEP89 quenched the two films, and PET-MAD relaxed them, and then, with every mass set to 25 u, melted the middle of the stack at 5000 K, held it at 3200 K for 4.5 ps, cooled it to 1400 K in 9 ps and then to 100 K, and relaxed it. r²SCAN in VASP at 420 eV (PAW, Γ point, dipole correction) then relaxed it for up to 12 steps, towards 0.12 eV/Å. Atoms tagged 0 stayed where the potentials put them, and those tagged 2 moved as one body. A threshold shift is the vacuum step of a blank, which is the same stack with a layer of HfO₂, less this stack's. The learned potential is poor for open 4f shells, so it melted Lu in place of Yb, and only the DFT relaxation tells the two apart. There Yb is trivalent, with its 4f electrons held in the core, so their levels are left out of the gap. In trials with Tc alone, no chain of bonds joined the silica to the hafnia in 8 of 11 cells. The shift of such a cell is that of two separate faces with the oxide between them, and not of a bonded gate stack. Our DFT code has no PAW file of Eu, Gd or Yb with 4f in the core, so VASP calculated these cells. The undoped ones are our DFT code's.", "check_against_measurements": "This method missed its check: for six elements, differences between mean shifts were 0.32 V off, where 0.25 was allowed and predicting no change gives 0.44. That supports a large change's direction, and not its size. The other quantities are unchecked. No measured shift was compared for Tc. No measured shift was compared for Yb.", "limits": "There is no silicon channel, gate metal or fixed charge, and the layer was put at the interface by hand. The potentials have no explicit long-range electrostatics. PET-MAD's energies favour large dipoles more than r²SCAN's do, so it probably exaggerates differences between layers. The slab's free faces can set its gap. The melt's height is fixed by an assumed volume for each oxide, which the added thickness mostly repeats.", "note": "This is one small glass. Its step scatters from glass to glass by 0.6 to 1.2 V, depending on the layer, so only the mean of many is a prediction. A state's shares are of its weight inside VASP's PAW spheres, and another division would give other shares.", "zero_of_the_shifts": "The blank only adds HfO₂ to HfO₂, which should shift nothing, yet its vacuum step lies 0.26 ± 0.05 V from that of the stack with no layer, for an unknown cause. So the zero of these shifts is unsure by about that much, and those from the blank were mostly more negative than the measured ones.", "r2SCAN": {"vacuum_step_hafnia_less_silica_eV": -1.475, "slab_gap_eV": 0.752, "highest_filled_state_shares": {"O": 0.93, "Si": 0.0, "Hf": 0.0, "Tc": 0.01, "Yb": 0.06}, "lowest_empty_state_shares": {"O": 0.39, "Si": 0.0, "Hf": 0.03, "Tc": 0.57, "Yb": 0.01}, "threshold_shift_V": -0.315, "largest_force_left_eV_per_angstrom": 0.479, "dopants": {"Tc": {"effective_coordination_number": 4.2, "oxygen_bond_angstrom": 1.747, "share_of_its_oxygens_on_Si": 0.11, "share_of_its_oxygens_on_Hf": 0.5}, "Yb": {"effective_coordination_number": 5.06, "oxygen_bond_angstrom": 2.195, "share_of_its_oxygens_on_Si": 0.18, "share_of_its_oxygens_on_Hf": 0.73}}, "Si_O_Si_bridges": 44, "oxygens_on_one_Si": 8, "O_O_bonds": 0}, "structure_from_the_learned_potentials": {"cell_angstrom": [10.5, 10.5, 31.0], "elements": "O O Si O Si O Si O O O O Si O Si O O Si O O O O O O Si O O O O Si O O O Si Si Si O O Si O O Si O Si O O Si Si O O Si O Si Si O Si Si O O O O O O O O O O O Si O O Si Si Hf O O Hf O Hf Hf O O O O O O Hf O Hf O O O O O Hf Hf O Hf Hf O O Hf Hf O O Hf Hf Hf O O Hf O Hf O O O O O O Hf Hf O O O Hf O Hf O O O O O O O O O O O O Hf O O O Hf Hf Tc O O O O Tc O O O Tc O Tc O Yb O O Yb O O O O O O Yb Yb O O O", "tags": "1110001100010010101011111100111101111010010011000101000010111001101101012222221122122222112122221221112112112121112222121212112111211111211211211111111111111111111111111111", "positions_angstrom": [[6.592, 2.621, 10.574], [4.851, 4.497, 9.992], [0.97, 7.263, 11.582], [10.055, 2.446, 9.198], [4.059, 4.326, 6.248], [10.076, 6.903, 8.039], [1.455, 4.216, 12.401], [7.653, 1.302, 12.706], [9.13, 8.247, 6.161], [6.52, 6.773, 8.002], [8.006, 0.011, 6.093], [4.835, 9.291, 11.018], [5.602, 4.932, 6.182], [1.937, 6.441, 5.94], [1.316, 7.48, 9.997], [5.473, 0.71, 6.83], [6.791, 5.522, 13.371], [7.048, 4.171, 8.234], [7.899, 9.175, 12.13], [9.766, 10.467, 7.946], [8.866, 0.463, 10.423], [5.615, 8.154, 10.179], [3.638, 9.775, 9.991], [3.125, 0.754, 9.675], [4.974, 2.69, 8.495], [9.919, 7.581, 11.822], [3.003, 5.303, 5.402], [2.064, 6.485, 7.565], [8.595, 0.156, 12.015], [8.554, 3.852, 16.824], [3.999, 1.801, 10.612], [3.045, 3.97, 12.202], [3.913, 1.186, 6.674], [8.348, 7.723, 11.591], [6.069, 3.527, 9.338], [4.318, 8.748, 12.439], [1.096, 5.663, 11.877], [9.46, 9.825, 6.456], [7.581, 6.528, 12.397], [7.665, 1.368, 8.287], [1.809, 9.397, 6.197], [8.08, 7.626, 9.98], [6.841, 5.403, 7.179], [6.835, 9.361, 8.206], [5.757, 0.125, 11.284], [0.98, 2.506, 9.972], [6.793, 7.977, 9.061], [0.389, 10.054, 5.672], [3.007, 0.001, 5.964], [4.39, 3.89, 13.078], [3.948, 2.685, 5.955], [3.736, 3.691, 9.062], [1.074, 7.456, 8.4], [0.328, 6.162, 5.635], [9.141, 1.09, 8.962], [9.542, 6.713, 6.513], [3.952, 3.912, 14.619], [3.537, 4.511, 7.728], [5.208, 2.466, 12.819], [5.372, 5.012, 17.07], [2.167, 3.485, 9.479], [3.166, 1.264, 8.12], [1.465, 8.93, 7.76], [0.71, 2.991, 11.51], [1.861, 8.098, 12.618], [2.218, 7.992, 5.435], [10.002, 0.174, 12.76], [5.481, 1.708, 11.377], [8.254, 5.712, 6.399], [1.565, 0.994, 10.089], [6.946, 0.243, 7.336], [2.945, 9.17, 13.292], [9.856, 8.756, 25.161], [2.853, 2.259, 23.592], [8.102, 4.663, 25.588], [8.105, 0.849, 24.073], [9.851, 2.261, 23.589], [4.604, 0.849, 24.076], [2.999, 2.462, 21.511], [6.612, 6.178, 19.906], [2.853, 7.506, 23.576], [1.104, 9.901, 25.593], [6.278, 1.193, 19.682], [8.108, 9.905, 25.594], [9.855, 4.979, 23.773], [6.355, 8.758, 25.165], [6.353, 10.233, 23.784], [1.106, 6.094, 24.056], [8.755, 9.424, 18.15], [5.347, 5.148, 12.742], [4.601, 9.904, 25.598], [1.072, 6.342, 22.032], [9.86, 7.507, 23.573], [2.855, 3.512, 25.174], [6.354, 3.515, 25.169], [8.102, 2.219, 25.545], [10.033, 2.608, 21.564], [9.853, 3.513, 25.171], [9.856, 10.233, 23.777], [4.407, 8.352, 20.753], [4.874, 10.163, 20.018], [10.214, 7.766, 21.434], [4.606, 2.217, 25.549], [4.617, 6.238, 22.018], [6.172, 7.398, 21.369], [1.104, 0.848, 24.071], [8.373, 5.414, 20.263], [1.554, 8.579, 20.891], [1.104, 7.458, 25.532], [4.173, 3.195, 16.4], [1.105, 4.657, 25.589], [1.678, 4.108, 19.205], [5.408, 9.767, 17.947], [9.744, 9.407, 15.515], [6.354, 4.98, 23.768], [8.107, 7.464, 25.527], [6.35, 2.26, 23.589], [2.856, 4.977, 23.775], [2.849, 7.022, 21.265], [8.105, 6.098, 24.054], [1.189, 3.69, 21.318], [4.606, 4.661, 25.59], [9.539, 2.288, 14.872], [2.854, 8.755, 25.164], [1.102, 1.093, 21.926], [7.496, 2.215, 14.46], [1.1, 2.214, 25.546], [2.357, 2.232, 19.63], [9.754, 6.746, 19.858], [8.16, 6.624, 21.933], [6.356, 7.51, 23.575], [10.292, 7.294, 17.123], [8.409, 3.858, 21.588], [7.145, 0.453, 15.416], [1.06, 9.765, 17.633], [2.589, 0.179, 12.836], [4.608, 7.464, 25.527], [4.407, 0.873, 21.73], [6.277, 0.847, 17.079], [2.854, 10.232, 23.78], [8.097, 1.364, 18.007], [8.128, 1.14, 21.846], [4.605, 6.096, 24.054], [8.162, 0.146, 20.06], [0.442, 3.024, 15.755], [4.503, 7.58, 16.605], [7.509, 4.187, 13.861], [2.746, 3.905, 17.526], [3.113, 10.186, 19.118], [10.065, 8.955, 17.101], [10.022, 4.18, 19.181], [6.811, 9.228, 20.626], [1.817, 2.0, 15.399], [5.838, 6.546, 16.452], [6.193, 2.725, 16.094], [8.87, 3.003, 18.237], [9.788, 1.625, 19.796], [3.383, 9.758, 16.974], [3.056, 9.131, 14.902], [6.393, 6.441, 14.742], [1.021, 1.384, 13.196], [0.945, 3.658, 13.791], [0.535, 4.654, 16.103], [7.52, 3.574, 19.28], [2.575, 5.718, 19.807], [0.088, 2.34, 17.376], [7.108, 7.166, 17.329], [1.18, 0.038, 19.998], [6.412, 2.674, 21.348], [4.22, 1.219, 16.684], [9.716, 9.576, 20.698], [4.536, 3.566, 21.294]]}, "structure_after_r2SCAN": {"cell_angstrom": [10.5, 10.5, 31.0], "elements": "O O Si O Si O Si O O O O Si O Si O O Si O O O O O O Si O O O O Si O O O Si Si Si O O Si O O Si O Si O O Si Si O O Si O Si Si O Si Si O O O O O O O O O O O Si O O Si Si Hf O O Hf O Hf Hf O O O O O O Hf O Hf O O O O O Hf Hf O Hf Hf O O Hf Hf O O Hf Hf Hf O O Hf O Hf O O O O O O Hf Hf O O O Hf O Hf O O O O O O O O O O O O Hf O O O Hf Hf Tc O O O O Tc O O O Tc O Tc O Yb O O Yb O O O O O O Yb Yb O O O", "tags": "1110001100010010101011111100111101111010010011000101000010111001101101012222221122122222112122221221112112112121112222121212112111211111211211211111111111111111111111111111", "positions_angstrom": [[6.596, 2.57, 10.552], [4.881, 4.482, 9.975], [0.988, 7.257, 11.547], [10.055, 2.446, 9.198], [4.059, 4.326, 6.248], [10.076, 6.903, 8.039], [1.576, 4.26, 12.364], [7.834, 1.269, 12.825], [9.13, 8.247, 6.161], [6.52, 6.773, 8.002], [8.006, 0.011, 6.093], [4.831, 9.258, 10.981], [5.602, 4.932, 6.182], [1.937, 6.441, 5.94], [1.351, 7.489, 9.98], [5.473, 0.71, 6.83], [6.943, 5.397, 13.378], [7.048, 4.171, 8.234], [7.947, 9.169, 12.153], [9.766, 10.467, 7.946], [8.84, 0.472, 10.418], [5.578, 8.13, 10.122], [3.606, 9.76, 9.991], [3.106, 0.742, 9.664], [4.979, 2.677, 8.475], [9.951, 7.583, 11.781], [3.003, 5.303, 5.402], [2.064, 6.485, 7.565], [8.682, 0.128, 12.015], [8.707, 3.017, 16.539], [3.993, 1.777, 10.581], [3.156, 4.056, 12.098], [3.913, 1.186, 6.674], [8.373, 7.707, 11.62], [6.083, 3.497, 9.325], [4.362, 8.644, 12.387], [1.11, 5.663, 11.824], [9.46, 9.825, 6.456], [7.708, 6.507, 12.503], [7.665, 1.368, 8.287], [1.809, 9.397, 6.197], [8.045, 7.596, 10.021], [6.841, 5.403, 7.179], [6.835, 9.361, 8.206], [5.767, 0.083, 11.26], [0.979, 2.539, 9.968], [6.793, 7.977, 9.061], [0.389, 10.054, 5.672], [3.007, 0.001, 5.964], [4.51, 3.874, 12.965], [3.948, 2.685, 5.955], [3.755, 3.694, 9.055], [1.074, 7.456, 8.4], [0.328, 6.162, 5.635], [9.141, 1.09, 8.962], [9.542, 6.713, 6.513], [4.165, 3.971, 14.522], [3.537, 4.511, 7.728], [5.18, 2.384, 12.758], [5.32, 4.693, 17.047], [2.183, 3.48, 9.465], [3.166, 1.264, 8.12], [1.465, 8.93, 7.76], [0.763, 3.051, 11.513], [1.886, 8.051, 12.593], [2.218, 7.992, 5.435], [10.168, 0.088, 12.592], [5.47, 1.659, 11.331], [8.254, 5.712, 6.399], [1.56, 1.021, 10.138], [6.946, 0.243, 7.336], [3.011, 9.063, 13.243], [10.232, 8.293, 24.89], [3.228, 1.796, 23.322], [8.477, 4.2, 25.317], [8.48, 0.385, 23.802], [10.226, 1.798, 23.319], [4.979, 0.385, 23.805], [3.368, 2.046, 21.25], [6.975, 5.718, 19.674], [3.228, 7.043, 23.305], [1.48, 9.437, 25.322], [6.581, 0.786, 19.374], [8.483, 9.442, 25.323], [10.23, 4.516, 23.502], [6.73, 8.294, 24.894], [6.728, 9.77, 23.513], [1.481, 5.631, 23.785], [8.977, 8.91, 17.98], [5.599, 5.0, 12.586], [4.976, 9.441, 25.328], [1.445, 5.864, 21.76], [10.235, 7.044, 23.302], [3.23, 3.049, 24.903], [6.729, 3.052, 24.898], [8.477, 1.756, 25.274], [10.374, 2.148, 21.34], [10.228, 3.05, 24.901], [10.231, 9.77, 23.506], [4.758, 7.895, 20.476], [5.186, 9.727, 19.799], [10.575, 7.263, 21.189], [4.981, 1.754, 25.278], [4.989, 5.806, 21.751], [6.52, 6.948, 21.12], [1.48, 0.384, 23.801], [8.726, 4.967, 20.011], [1.887, 8.125, 20.706], [1.48, 6.995, 25.261], [4.171, 2.878, 16.115], [1.48, 4.194, 25.318], [1.955, 3.771, 19.028], [5.614, 9.451, 17.729], [9.993, 9.503, 15.436], [6.73, 4.517, 23.497], [8.482, 7.001, 25.256], [6.725, 1.796, 23.318], [3.231, 4.514, 23.504], [3.222, 6.59, 21.045], [8.48, 5.634, 23.783], [1.486, 3.245, 21.073], [4.981, 4.198, 25.319], [10.039, 2.061, 14.657], [3.229, 8.292, 24.893], [1.462, 0.663, 21.644], [7.83, 2.146, 14.596], [1.475, 1.751, 25.275], [2.82, 2.004, 19.333], [10.161, 6.234, 19.59], [8.545, 6.169, 21.652], [6.732, 7.047, 23.304], [10.312, 7.013, 16.442], [8.752, 3.394, 21.303], [7.497, 0.404, 15.519], [1.272, 9.193, 17.59], [2.703, 0.09, 12.826], [4.983, 7.0, 25.256], [4.822, 0.481, 21.478], [6.373, 0.685, 17.057], [3.23, 9.768, 23.509], [8.433, 0.836, 17.87], [8.492, 0.676, 21.579], [4.98, 5.633, 23.784], [8.489, -0.368, 19.843], [0.835, 2.884, 15.643], [4.353, 7.237, 16.576], [7.716, 4.093, 13.897], [2.654, 3.631, 17.14], [3.394, 9.827, 19.023], [10.249, 8.628, 16.834], [10.3, 3.714, 18.878], [7.109, 8.808, 20.411], [2.301, 1.964, 15.129], [5.723, 6.233, 16.432], [6.222, 2.517, 16.003], [9.171, 2.433, 18.087], [10.113, 1.199, 19.526], [3.562, 9.433, 16.852], [3.133, 8.934, 14.832], [6.36, 6.196, 14.76], [1.143, 1.345, 12.994], [1.227, 3.754, 13.82], [0.491, 4.453, 16.109], [7.835, 3.095, 19.014], [2.973, 5.315, 19.563], [0.459, 1.931, 17.108], [6.951, 6.862, 17.348], [1.471, -0.475, 19.815], [6.733, 2.213, 21.13], [4.351, 0.918, 16.597], [10.019, 9.067, 20.441], [4.904, 3.148, 21.115]]}, "run_times": ["melt and quench of 2 cells with the learned potential PET-MAD, 64 runs (172 atoms): 3,918 to 6,129 s each on 4 vCPUs (AMD EPYC).", "r²SCAN relaxation in VASP, 125 runs (172 atoms): 1,512 to 23,569 s each on 16 vCPUs (AMD EPYC, Intel Xeon).", "HSE06 single point in VASP, 4 runs (172 atoms): 1,584 to 2,868 s each on 16 vCPUs (AMD EPYC).", "r²SCAN relaxation in VASP, with no result as it passed its time limit, 2 runs: 24,004 s each on 16 vCPUs (AMD EPYC)."]}